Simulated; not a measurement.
{"formula": "GdZnIn", "space_group": "P6_3/mmc", "property": "surface energy and work function", "of": {"face": "(1 0 -1 0)", "termination": "half a plane of Gd, with ZnIn at 1.35 Å beneath it as cut"}, "method": {"name": "r²SCAN on a slab", "program": "dft", "known_error": "In our r²SCAN tests on four faces of Fe and Ni, work functions were 0.25 to 1.0 eV too low, and Fe's mean surface energy matched measurement; other magnets' are untested."}, "notes": ["The slab was started in the crystal's magnetic order, and no other was tried at the face.", "The surface stress is rough: in our test on one face of a metal, it went from 0.8 to 1.9 N/m with the mesh and the thickness.", "The moments are sizes, for each element's outermost atoms, however deep those lie. Each is within a sphere whose radius is about 0.4 of its atom's shortest bond, so a change in that bond at the face changes the value by that alone.", "The cut leaves half of one plane on each side, and a face that ends in a whole plane can have very different values.", "The cut breaks 17.7 Gd–In (3.25 Å), 17.7 Gd–Zn (3.25 Å) and 5.9 Zn–In (2.70 Å) bonds per nm², for the two new faces together.", "The slab is bare and stoichiometric. A learned potential (PET-OMat, with Tb for Gd) chose its cut and starting positions, from which r²SCAN relaxed it, with its middle held. A reconstruction may have been missed, and no other thickness was tried.", "The remaining notes are on the crystal's structure and ground state.", "A real form can lie above another if it is made at high pressure or temperature. DFT can also misrank two forms, as r²SCAN puts rutile above anatase, and hcp Co above bcc.", "r²SCAN can choose the wrong magnetic order in a metal."], "caution": "Some of these results are doubtful; see the notes after them.", "structure": {"cell": {"a": 4.678, "c": 7.257}, "sites": [["Gd", "2a", 0, 0, 0], ["Zn", "2c", "1/3", "2/3", 0.25], ["In", "2d", "1/3", "2/3", 0.75]], "relaxed_in": "r²SCAN", "starting_structure": "a calculated one from the Materials Project", "slab": {"atoms": 36, "thickness_A": 12.2, "surface_cell": {"a": 7.26, "b": 9.36, "gamma": 90.0}}}, "values": {"surface_energy_J_per_m2": 1.48, "work_function_eV": 3.33, "tensile_surface_stress_averaged_over_directions_N_per_m": 0.7, "outer_atoms_move_out_from_slab_middle_A": {"Gd": -0.29}, "moment_within_spheres_of_topmost_atoms_μB": {"Gd": 7.32}, "their_moment_within_spheres_in_the_crystal_μB": {"Gd": 7.28}}, "ground_state": {"method": "r²SCAN", "program": "dft", "energy_above_hull_meV_per_atom": 30, "magnetic_order": "ferromagnetic"}, "notes_on_the_results": {"notes": ["Relaxed in a learned potential, the crystal itself gains a little by distorting, which may have lowered this surface energy by up to 0.09 J/m².", "Another cut of this face gives 1.35 J/m².", "The remaining notes are on the crystal's structure and ground state.", "The crystal lies 30 meV per atom above another structure of this formula, one from OQMD in space group P6_3mc."]}, "run_times": {"this_property": ["The learned potential PET-OMat, first guess at the structure, which DFT may not use (6 atoms): 9 s on 4 vCPUs (AMD EPYC).", "The learned potential PET-OMat, screening and relaxations of candidate slabs, 3 runs (at most 96 atoms): from 30 s (1 face) to 3.5 min (13 faces) on 16 vCPUs (AMD EPYC), summing to 4.7 min.", "r²SCAN relaxation in a fixed cell, 5 runs (spin-polarised, cell with vacuum): from 27 s (12 atoms, 64 k-points, 5 steps) to 95 s (36 atoms, 20 k-points, 4 steps) on 16 vCPUs (AMD EPYC), summing to 5.1 min.", "r²SCAN single point, 7 runs (spin-polarised): from 32 s (12 atoms, 144 k-points, cell with vacuum) to 2.5 min (36 atoms, 48 k-points, cell with vacuum) on 16 vCPUs (AMD EPYC), summing to 7.6 min.", "r²SCAN single point, 3 runs (6 atoms, spin-polarised): from 17 s (1,296 k-points) to 66 s (1,536 k-points) on 4 vCPUs (AMD EPYC), summing to 2.3 min.", "Together these used 4.8 vCPU-hours.", "These runs were for 5 cuts of its faces together."]}}